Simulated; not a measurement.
{"formula": "FeCrGeSe4", "space_group": "P4_122", "property": "Bader charges", "method": {"name": "r²SCAN, with Bader's analysis of the density", "program": "our DFT code", "known_error": "In our tests on over 100 crystals, our DFT code's and VASP's mean charges of an element differed by 0.01 e in the median, and by about 0.3 e at most, in perchlorates, where our DFT code's match a calculation with all the electrons."}, "notes": ["A Bader charge is not an oxidation state: in a salt it's usually smaller, and in an alloy it also counts how the atoms share the space.", "Our own script averages the atoms' charges, and gives any maximum of the density on a bond between two like atoms of a non-metal or metalloid to those atoms.", "Electrons between the atoms, as in an electride, count as an atom's unless the density has a maximum there.", "The remaining notes are on the crystal's structure and ground state.", "Without a U, r²SCAN can turn an insulating sulfide or selenide with moments into a metal, as r²SCAN did GaV₄S₈ in our tests, though most such metals had no gap in HSE06 either.", "r²SCAN can give a metal moments that are too large, or that the real one lacks, and can choose the wrong order."], "structure": {"cell": {"a": 7.515, "c": 10.703}, "sites": [["Fe", "4c", 0.2517, 0.2517, 0.375], ["Cr", "4a", 0, 0.2457, 0], ["Ge", "4b", 0.5, 0.2452, 0], ["Se", "8d", 0.0098, 0.2404, 0.7621], ["Se", "8d", 0.2395, 0.482, -0.0017]], "relaxed_in": "r²SCAN", "starting_structure": "a calculated one from the Open Quantum Materials Database"}, "values": {"mean_charges_e": {"Fe": 0.94, "Cr": 1.26, "Ge": 0.9, "Se": -0.77}, "mean_basin_volumes_Å3": {"Fe": 15.0, "Cr": 10.7, "Ge": 15.0, "Se": 27.6}}, "ground_state": {"method": "r²SCAN", "program": "our DFT code", "energy_above_hull_meV_per_atom": 78, "magnetic_order": "ferromagnetic"}, "run_times": {"this_property": ["Our DFT code, r²SCAN single point with Bader charges (28 atoms, 192 k-points, spin-polarised): 7.2 min on 16 vCPUs (Intel Xeon)."]}}